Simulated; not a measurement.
{"formula": "Sm3Co3Ga", "space_group": "Cmcm", "property": "Bader charges", "method": {"name": "r²SCAN, with Bader's analysis of the density", "program": "our DFT code", "known_error": "In our tests on ten compounds of lanthanides with 4f in the core, our DFT code's charge on the lanthanide was 0.03 to 0.08 e higher than VASP's, and no other element's differed by more."}, "notes": ["Sites are numbered by element in the order of the structure's list, and are given only where an element's atoms differ by 0.05 e or more.", "A Bader charge is not an oxidation state: in a salt it's usually smaller, and in an alloy it also counts how the atoms share the space.", "Our own script averages the atoms' charges, and gives any maximum of the density on a bond between two like atoms of a non-metal or metalloid to those atoms.", "Electrons between the atoms, as in an electride, count as an atom's unless the density has a maximum there.", "The remaining notes are on the crystal's structure and ground state.", "Sm is calculated as trivalent, with its 4f electrons held in the core, so their moment and levels are left out. Its PAW file is pslibrary's, regenerated with an added f projector that was set by agreement with VASP.", "r²SCAN puts the magnetic metals Cr, Fe and Co too low in energy beside many of their compounds, so one that has been made can seem unstable, most of all where that element is among its competing phases.", "r²SCAN can give a metal moments that are too large, or that the real one lacks, and can choose the wrong order."], "structure": {"cell": {"a": 4.278, "b": 10.446, "c": 12.588}, "sites": [["Sm", "4c", 0, -0.0184, 0.25], ["Sm", "8f", 0, 0.2705, 0.1061], ["Co", "4c", 0, 0.664, 0.25], ["Co", "8f", 0, 0.4349, 0.5865], ["Ga", "4a", 0, 0, 0]], "relaxed_in": "r²SCAN", "starting_structure": "a calculated one from the Materials Project"}, "values": {"mean_charges_e": {"Sm": 1.22, "Co": -0.98, "Ga": -0.71}, "charges_of_unlike_sites_e": {"Co1": -1.25, "Co2": -0.84}, "mean_basin_volumes_Å3": {"Sm": 20.7, "Co": 19.2, "Ga": 20.9}}, "ground_state": {"method": "r²SCAN", "program": "our DFT code", "energy_above_hull_meV_per_atom": 50, "magnetic_order_without_4f_moments": "antiferromagnetic"}, "run_times": {"this_property": ["Our DFT code, r²SCAN single point with Bader charges (28 atoms, 162 k-points, spin-polarised): 2.4 min on 16 vCPUs (AMD EPYC)."]}}